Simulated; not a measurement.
{"formula": "Na2Pb3ThSe6", "space_group": "C2/m", "property": "relaxed structure and formation energy", "method": {"name": "r²SCAN+rVV10", "program": "our DFT code"}, "notes": ["A learned potential took the relaxation's first steps, and DFT finished it. No distortion of lower symmetry was looked for, except any that an order of spins or orbitals brings, so the crystal may be unstable against one.", "The values with spin–orbit coupling rest on a further run, with no atom moved. All the others leave it out. In our tests on ThN and ThTe, the coupling raised the formation energy by 0.01 eV per atom in our DFT code, but by 0.06 and 0.03 in VASP.", "The hull is built from a list of measured and predicted phases of these elements, in the same method. Most of those were relaxed by a learned potential and then loosely by DFT, which in a few left the potential's cell as it was.", "In our tests the cohesive energies of Th to Cm missed by up to 1 eV per atom.", "Without spin–orbit coupling, which lowers free atoms of Tl, Pb, Bi and Po, the cohesive energy is too high.", "A label such as Pb1 counts that element's sites, in the structure's order.", "The formation energy is relative to bcc Na, fcc Pb, fcc Th and trigonal Se.", "Our list of phases has no other structure of this formula, so none was compared.", "Thorium has no stable isotope, so this crystal is radioactive.", "The gap in r²SCAN+rVV10 is typically 20 to 30% too narrow, by our tests.", "With spin–orbit coupling a gap in r²SCAN+rVV10 is usually too narrow, so it needn't be nearer the real one than the gap without."], "structure": {"cell": {"a": 7.393, "b": 12.782, "c": 7.5, "beta": 108.84}, "sites": [["Na", "4g", 0, 0.1673, 0], ["Pb", "2c", 0, 0, 0.5], ["Pb", "4h", 0, 0.3339, 0.5], ["Th", "2b", 0, 0.5, 0], ["Se", "4i", 0.261, 0, 0.2454], ["Se", "8j", 0.24, 0.3402, 0.2363]], "relaxed_in": "r²SCAN+rVV10", "before_relaxation": {"source": "a calculated one from the Alexandria database", "space_group": "C2/m", "cell": {"a": 7.494, "b": 12.961, "c": 7.558, "beta": 108.94}, "sites": [["Na", "4g", 0, 0.168, 0], ["Pb", "2c", 0, 0, 0.5], ["Pb", "4h", 0, 0.3346, 0.5], ["Th", "2b", 0, 0.5, 0], ["Se", "4i", 0.2641, 0, 0.2457], ["Se", "8j", 0.2385, 0.3419, 0.2361]]}}, "values": {"formation_energy_eV_per_atom": -1.204, "energy_above_hull_meV_per_atom": 11, "cohesive_energy_eV_per_atom": 4.05, "band_gap_eV": 2.04, "gap_is_direct": true, "least_direct_gap_eV": 2.04, "density_g_per_cm3": 6.8, "volume_Å3_per_atom": 27.95, "magnetic_order": "none", "formation_energy_with_spin_orbit_eV_per_atom": -1.146, "band_gap_with_spin_orbit_eV": 1.59, "least_direct_gap_with_spin_orbit_eV": 1.59, "dimensions_of_bonding": 3, "is_polar": false, "nearest_neighbours_Å": {"Th–Se": 2.9, "Na–Se": 3.01, "Pb–Se": 3.02}, "neighbours": {"Na": "6 Se (2 at 3.01, 2 at 3.02 and 2 at 3.06 Å) [NaSe₆ octahedron, angles 86 to 93°]", "Pb1": "6 Se (4 at 3.05 and 2 at 3.12 Å) [PbSe₆ octahedron, angles 84 to 96°]", "Pb2": "6 Se (2 at 3.02, 2 at 3.05 and 2 at 3.18 Å) [PbSe₆ octahedron, angles 85 to 93°]", "Th": "6 Se (4 at 2.90 and 2 at 2.93 Å) [ThSe₆ octahedron]", "Se1": "1 Th at 2.93 Å, 3 Pb (2 at 3.02 and 1 at 3.12 Å) and 2 Na at 3.06 Å", "Se2": "1 Th at 2.90 Å, 2 Na at 3.01 and 3.02 Å and 3 Pb (2 at 3.05 and 1 at 3.18 Å)"}, "lowest_mixture_of_other_formulas": [{"formula": "PbSe", "space_group": "Fm-3m", "share_of_atoms": 0.5, "formation_energy_eV_per_atom": -0.669, "structure_is_from": "the Materials Project"}, {"formula": "Na2ThSe3", "space_group": "C2/m", "share_of_atoms": 0.5, "formation_energy_eV_per_atom": -1.76, "structure_is_from": "Alexandria"}], "energy_above_that_mixture_meV_per_atom": 11}, "notes_on_the_results": {"notes": ["Through its 6 Se, Na shares edges with 3 Na, 6 Pb and 3 Th, and corners with 6 Pb. Through its 6 Se, each Pb shares edges with 4 Na, 6 Pb and 2 Th, and corners with 4 Na and 2 Th. Through its 6 Se, Th shares edges with 6 Na and 6 Pb, and corners with 6 Pb.", "No moments survive from a start with parallel spins.", "The band gap is direct, at the zone-boundary point k = (0, 0, 0.5). Here k is in the reciprocal axes of the conventional cell."], "on_the_method": {"known_error": "On compounds with a large volume per atom in our tests, it missed measured formation enthalpies by 0.06 eV per atom and volumes by 1.7% on average. Its competing phases and elements may have used any of our builds. Put on one zero, their energies agreed within 0.13 meV per atom in nine of ten, but about one magnetic run in fifty ended in another state."}}, "run_times": {"relaxation_and_ground_state": ["The learned potential PET-MAD, first guess at the structure, which DFT may not use (12 atoms): 8 s on 4 vCPUs (AMD EPYC).", "Our DFT code, r²SCAN+rVV10 single point, 2 runs (12 atoms, 3×3×3 k-mesh): 7 s and 13 s (spin-polarised) on 4 vCPUs (Intel Xeon).", "Our DFT code, r²SCAN+rVV10 single point (12 atoms, 5×5×5 k-mesh): 11 s on 16 vCPUs (Intel Xeon).", "Our DFT code, r²SCAN+rVV10 relaxation (12 atoms, 3×3×3 k-mesh, 5 steps): 12 s on 16 vCPUs (Intel Xeon).", "Our DFT code, r²SCAN+rVV10 single point with band energies (12 atoms, 3×3×3 k-mesh, bands at 76 k-points): 16 s on 16 vCPUs (Intel Xeon).", "Our DFT code, r²SCAN+rVV10 single point with band energies (12 atoms, 3×3×3 k-mesh, bands at 17 k-points): 12 s on 4 vCPUs (Intel Xeon).", "Our DFT code, r²SCAN+rVV10+SOC single point with band energies, 2 runs (12 atoms, 3×3×3 k-mesh): 13 s (bands at 10 k-points) and 13 s (with a search for the band edges over many further k-points) on 16 vCPUs (Intel Xeon).", "Together these used 20 vCPU-minutes."]}}